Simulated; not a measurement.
{"formula": "Rb2TcCl5F", "space_group": "I4mm", "property": "effective masses", "method": {"name": "r²SCAN+rVV10 without spin–orbit coupling or phonons, as the bare bands' conductivity masses, averaged over each edge's carriers at 300 K", "program": "The DFT code and BoltzTraP2 26.3.1"}, "notes": ["A carrier's mass is the harmonic mean over directions.", "The distance to the next band is the least at one k-point, among the states within 0.1 eV of the edge.", "The masses are averaged over magnetic domains.", "The moments are held in their order, which a real crystal may have lost at 300 K. Another order, even of nearly the same energy, can halve or double a heavy mass.", "Values are capped at 50 mₑ. A heavier mass is only rough, and the interpolation's noise can make it far too light.", "The remaining notes are on the crystal's structure and ground state.", "Without a U, the gap in r²SCAN+rVV10 of a compound with moments on an open d shell can be several times too narrow.", "r²SCAN+rVV10 can choose the wrong magnetic order, or give one to a crystal that really has none."], "caution": "Some of these results are doubtful; see the notes after them.", "values": {"electron_mass_mₑ": 28, "electron_masses_by_direction_mₑ": {"in the ab plane": 20, "along c": "over 50"}, "electron_density_of_states_mass_mₑ": 15, "effective_density_of_conduction_states_at_300_K_per_cm3": 1.4e+21, "distance_to_the_next_conduction_band_of_its_spin_eV": 0.07, "hole_mass_mₑ": 3.2, "hole_masses_by_direction_mₑ": {"in the ab plane": 4.0, "along c": 2.3}, "hole_density_of_states_mass_mₑ": 4.3, "effective_density_of_valence_states_at_300_K_per_cm3": 2.2e+20, "distance_to_the_next_valence_band_of_its_spin_eV": 0.09}, "structure": {"cell": {"a": 6.923, "c": 9.687}, "sites": [["Rb", "4b", 0, 0.5, 0], ["Tc", "2a", 0, 0, 0.2499], ["Cl", "2a", 0, 0, 0.0073], ["Cl", "8c", 0.2413, 0.2413, 0.2511], ["F", "2a", 0, 0, 0.4499]], "relaxed_in": "r²SCAN+rVV10", "starting_structure": "a calculated one from the Alexandria database"}, "ground_state": {"method": "r²SCAN+rVV10", "program": "dft", "energy_above_hull_meV_per_atom": 26, "magnetic_order": "antiferromagnetic"}, "notes_on_the_results": {"notes": ["Electrons: 19.6 mₑ in the ab plane and 170 along c, with a harmonic mean of 27.9. Their density-of-states mass, with all bands and valleys, is 14.8 mₑ. At the edge's own wavevector, the next band of its spin lies 0.28 eV higher. Among the states within 0.1 eV of the edge, that vertical distance falls to about 0.07 eV.", "The magnetic cell is twice as large as the crystal's primitive cell. That folds the bands, so the next band can be the same one, brought from another wavevector."], "on_the_method": {"known_error": "We have no test on magnets or on bands as narrow as its electrons' and holes', whose masses depend strongly on the functional, and whose real carriers often hop as small polarons."}}, "run_times": {"this_property": ["r²SCAN+rVV10 single point with band energies, 6 runs (18 atoms, 96 k-points, spin-polarised): from 21 s (bands at 1 k-point) to 2.4 min (bands at 320 k-points) on 16 vCPUs, summing to 5.8 min.", "BoltzTraP2, band interpolation and Boltzmann transport (18 atoms, 12 bands, 245 irreducible k-points): 8 s on 4 vCPUs (AMD EPYC).", "Together these used 94 vCPU-minutes."]}}